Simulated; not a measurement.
{"formula": "GdO(OH)", "space_group": "P2_1/m", "property": "electric field gradients and quadrupole couplings", "method": {"name": "r²SCAN", "program": "dft", "known_error": "In our tests on 74 crystals, none a known magnet or with a U, 83 quadrupole couplings lay typically 10% from the measured ones, but small ones can be far off, and in four salts with nearly degenerate d orbitals Fe's Mössbauer splittings were mostly 1.6 to 3 times too large."}, "notes": ["The gradients are for atoms at rest. Vzz is the tensor's principal value of largest size. A coupling is the size of eQVzz/h, for the isotope's tabulated quadrupole moment Q (Stone, IAEA, INDC(NDS)-0833, 2021). A site's number counts its element's sites in the structure's order.", "Spin–orbit coupling is left out, which can move the gradients at and beside Gd. In our tests it moved some heavy elements' by next to nothing, and Bi's in Bi₂Se₃ by over half.", "The gradient at Gd is less sure than the known error says: in our tests on three metals, Gd's was 0.4 to 1.6 times the measured one.", "The gradients are those of the magnetic state, whose order, uneven filling of the orbitals or slight distortion can give a site a gradient or an asymmetry that the structure's symmetry forbids. Where it makes a site's atoms differ, the largest is given. An NQR line leaves out the hyperfine field of that order, which would split it.", "Our tests had no ²H. Where water or a CH₃, NH₃ or NH₄ group turns, a measured coupling is an average, and can be far smaller.", "The remaining notes are on the crystal's structure and ground state.", "The gap in r²SCAN is typically 20 to 30% too narrow, by our tests.", "r²SCAN can choose the wrong magnetic order, or give one to a crystal that really has none."], "values": {"sites": {"Gd": {"Vzz_1e21_V_per_m2": -3.6, "asymmetry": 0.11, "isotope": "155Gd", "quadrupole_coupling_size_MHz": 111, "highest_NQR_line_MHz": 55.4}, "O1": {"Vzz_1e21_V_per_m2": -0.53, "asymmetry": 0.74, "Vzz_axis": "at 15° to its shortest bond (to Gd)", "isotope": "17O", "quadrupole_coupling_size_MHz": 0.327, "highest_NQR_line_MHz": 0.09}, "O2": {"Vzz_1e21_V_per_m2": 12.5, "asymmetry": 0.07, "Vzz_axis": "towards a neighbouring H", "isotope": "17O", "quadrupole_coupling_size_MHz": 7.74, "highest_NQR_line_MHz": 2.32}, "H": {"Vzz_1e21_V_per_m2": 4.53, "asymmetry": 0.0, "isotope": "2H", "quadrupole_coupling_size_MHz": 0.313, "highest_NQR_line_MHz": 0.235}}}, "structure": {"cell": {"a": 4.343, "b": 3.711, "c": 6.082, "beta": 108.72}, "sites": [["Gd", "2e", 0.1672, 0.25, 0.3099], ["O", "2e", 0.7357, 0.25, 0.4528], ["O", "2e", 0.7469, 0.25, 0.9385], ["H", "2e", 0.5199, 0.25, 0.9244]], "relaxed_in": "r²SCAN", "starting_structure": "a calculated one from the Materials Project"}, "ground_state": {"method": "r²SCAN", "program": "dft", "energy_above_hull_meV_per_atom": 0, "magnetic_order": "antiferromagnetic"}, "notes_on_the_results": {"notes": ["By Löwdin's projections, O1's p orbital along the axis of Vzz holds 1.66 electrons, and the two across it 1.66 each on average; O2's p orbital along the axis of Vzz holds 1.48 electrons, and the two across it 1.79 each on average. These counts move charge from anions to cations, so they compare only between sites with like neighbours, and to about 0.03 electron. In our tests such counts followed large changes of a gradient, but not always those of about 10%."]}, "run_times": {"this_property": ["r²SCAN single point with electric field gradients (8 atoms, 400 k-points, spin-polarised): 89 s on 4 vCPUs (Intel Xeon).", "r²SCAN single point (8 atoms, 400 k-points, spin-polarised): 99 s on 4 vCPUs (Intel Xeon).", "Together these used 13 vCPU-minutes."]}}